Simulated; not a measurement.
{"material": "amorphous Ga₂₉As₂₁Ge₁₁Se₃₉", "nominal_atomic_percent": {"As": 21.0, "Ga": 29.0, "Ge": 11.0, "Se": 39.0}, "how_its_cells_were_made": "A learned potential (a NEP) cooled 6 melts of about 100 atoms (starting temperature 1200 K) at 0.7 K/ps, under 0.3 GPa, and another, PET-MAD, annealed them. VASP, in r²SCAN+rVV10 without spin, then relaxed each glass's atoms and volume at 0 K. The melts were cooled under a load, which was chosen to bring six trial glasses near their measured densities. So fast a quench leaves more disorder than a real glass has, and the composition may really crystallise or unmix.", "cell": "Number 1 of 6. One cell's values scatter about the glass's.", "atoms_in_the_cell": {"As": 21, "Ga": 29, "Ge": 11, "Se": 39}, "structure": {"method": "A learned potential's quench, last relaxed in r²SCAN+rVV10 by our DFT code.", "cubic_cell_side_angstrom": 13.659, "positions_angstrom": {"As": [[13.01, 11.25, 4.81], [5.44, 11.26, 5.92], [4.32, 2.46, 2.38], [11.77, 13.31, 5.0], [5.97, 12.95, 2.07], [9.34, 11.78, 7.6], [6.97, 1.26, 1.0], [1.68, 0.38, 4.04], [5.79, 5.79, 4.08], [3.81, 12.58, 0.91], [4.98, 4.12, 9.18], [2.78, 12.0, 3.14], [9.56, 12.19, 5.17], [4.83, 2.85, 5.95], [3.96, 4.16, 4.07], [7.9, 0.54, 5.09], [10.46, 9.95, 4.04], [8.82, 9.41, 7.31], [6.95, 4.53, 0.42], [6.83, 6.95, 0.34], [3.19, 3.74, 7.56]], "Ga": [[7.0, 1.06, 10.48], [4.58, 3.93, 0.5], [8.95, 0.43, 13.49], [8.1, 1.95, 3.09], [6.84, 12.28, 7.69], [1.88, 7.88, 13.62], [9.91, 3.92, 11.72], [7.67, 11.2, 1.81], [0.72, 8.28, 5.33], [0.33, 9.65, 10.12], [1.72, 6.35, 10.23], [9.94, 5.78, 5.47], [6.26, 5.97, 8.2], [11.29, 0.02, 2.65], [3.74, 0.79, 5.27], [5.33, 6.93, 12.06], [11.95, 7.35, 12.36], [4.58, 10.24, 0.49], [2.3, 1.6, 8.32], [0.09, 13.42, 9.36], [7.08, 9.57, 5.56], [6.84, 8.91, 8.8], [11.71, 2.06, 8.94], [0.9, 1.19, 0.14], [1.66, 5.46, 3.47], [1.24, 11.6, 6.47], [13.35, 5.75, 7.03], [6.75, 11.95, 11.67], [8.98, 3.46, 8.58]], "Ge": [[7.4, 4.36, 2.86], [5.14, 7.08, 2.08], [3.82, 5.33, 10.95], [5.76, 13.22, 4.53], [0.42, 2.22, 11.56], [0.33, 9.09, 1.45], [11.14, 4.16, 1.57], [10.45, 8.22, 5.88], [1.97, 1.92, 2.2], [11.86, 10.81, 12.31], [0.51, 11.32, 2.6]], "Se": [[0.35, 3.57, 2.9], [8.02, 4.82, 6.83], [0.48, 6.29, 12.44], [10.61, 2.3, 13.36], [2.07, 0.54, 10.52], [13.51, 7.45, 3.19], [13.08, 12.96, 1.09], [10.54, 2.27, 3.2], [8.11, 9.25, 3.3], [1.83, 6.17, 5.8], [13.59, 1.42, 7.51], [3.67, 8.9, 12.32], [6.96, 10.19, 13.34], [11.66, 8.85, 10.49], [9.78, 1.4, 7.78], [5.86, 10.93, 9.62], [11.85, 4.42, 5.79], [11.74, 9.01, 0.55], [0.68, 10.87, 12.13], [7.21, 7.1, 10.28], [4.46, 9.26, 2.69], [9.41, 5.74, 3.05], [8.84, 13.13, 11.2], [3.04, 13.11, 7.27], [6.28, 0.9, 8.21], [12.59, 8.17, 7.06], [10.07, 5.97, 12.94], [12.12, 0.62, 10.9], [5.31, 0.15, 11.93], [3.36, 3.34, 12.25], [5.49, 7.96, 6.99], [11.05, 4.33, 9.61], [1.99, 8.39, 9.07], [2.48, 9.76, 5.68], [9.82, 12.22, 1.23], [7.7, 3.41, 10.72], [0.53, 4.73, 9.0], [3.04, 6.05, 1.35], [13.32, 11.32, 8.38]]}}, "density": {"method": "The volume that VASP's r²SCAN+rVV10 gave after the learned potential's quench.", "known_error": "It was about 4% under the measured density in 32 chalcogenide glasses and films.", "g_per_cm3": 4.87}, "thermal_conductivity": {"method": "Calculated by the harmonic theory of Allen and Feldman, in r²SCAN+rVV10 without spin, by our plane-wave PAW DFT code. That relaxed the cell's atoms again at its volume, to 0.003 eV/Å, and found its force constants by perturbation theory, at 420 eV and Γ. They were interpolated to 4×4×4 wavevectors. The long-ranged forces of the Born charges are left out in this cell, where the filled and empty levels at that k-point, which may be a defect's, lie within 0.5 eV, and the levels there are smeared by 0.05 eV. A mode's diffusivity sums its couplings to the others by the heat flux, and we gave that sum's delta function a Gaussian's standard deviation of 0.5 meV, which is four spacings of the lower half of the modes. The modes have Bose–Einstein statistics, and the structure is frozen at every temperature. Anharmonicity, the long free paths of sound waves, any electrons' heat and a film's interfaces are left out.", "known_error": "It usually reads low, and it failed its check on changes. For about 35 chalcogenide glasses and films at room temperature, it gave a median of about 0.75 of the measured value, and 0.6 to 1.15 for eight in ten. Most bulk selenides read about 0.7, as did Ge₂Sb₂Te₅, the best-measured film, while one laboratory's films and two Te-rich glasses mostly read high. It followed the changes among bulk Ge–Ga–Se glasses, but among like tellurides it did worse than assuming none. Other temperatures are unchecked, and many such glasses soften or crystallise below 600 K.", "at_300_k_w_per_m_k": 0.22, "along_x_y_and_z_at_300_k_w_per_m_k": [0.198, 0.237, 0.225], "by_temperature_w_per_m_k": {"100 K": 0.19, "150 K": 0.207, "200 K": 0.214, "250 K": 0.218, "300 K": 0.22, "400 K": 0.222, "500 K": 0.223, "600 K": 0.224}}, "run_times": ["r²SCAN+rVV10 relaxation, perturbation theory and Allen–Feldman sums in our DFT code (100 atoms): 2,758 s on 16 vCPUs (AMD EPYC)."]}